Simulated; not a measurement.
{"defect": "a vacancy of Si", "place": "7.2 Å into the Si from interface 1, the upper (001) face of Si under SiO₂", "stack": "Hf₀.₅Zr₀.₅O₂/SiO₂ on Si(001)", "series": ["the vacancy at site 52 in a stack of HfO₂/SiO₂ on Si(001), and in stacks of the same bonding, by the high-κ layer's share of Zr"], "model": "The clean cell has 289 atoms and is 10.9 × 10.9 Å in the plane. It repeats 16 Å of Si, 6 Å of amorphous SiO₂, 10 Å of amorphous Hf₀.₅Zr₀.₅O₂ and 6 Å of amorphous SiO₂, with no vacuum. The cell is a periodic stack of 16 Å of Si(001), at its own r²SCAN lattice in the plane, and 10 Å of amorphous Hf₀.₅Zr₀.₅O₂, of about 7.5 g/cm³, with 6 Å of amorphous SiO₂ between them on each side. The channel's two faces have 24 Si–O and 4 Si–H bonds, and 2 Si–Si between their own atoms. The film has just enough oxygen to close every shell. The learned potentials NEP89 and PET-MAD melted the film and cooled it over about 160 ps, with restraints that kept the faces' chosen bonds, the layers and a small dipole, and kept it from crystallising. It was chosen from several such quenches for a clean gap and a weak field in the channel, in r²SCAN, as HfO₂/SiO₂ on Si(001), whose elements were then changed. r²SCAN made and undid 12 defects in it, to let it settle, and relaxed its atoms and its period. A real interface has many local structures, and this is only one model.", "method": "Plane-wave PAW DFT in our DFT code, with waves that fade out about a cutoff of 510 eV and end at 561, the one k-point (¼, ¼, ¼) and 0.01 eV of Gaussian smearing. The meta-GGA r²SCAN and the screened hybrid HSE06 each relaxed all the atoms, at a fixed lattice. The learned potential PET-MAD, which knows no charge, relaxed 64 starts near this site and proposed 28 forms. Rough neutral single points, and then the relaxed states' orbitals, suggested which charges could be stable with the Fermi level between about -0.2 and 1.4 eV on HSE06's scale below. No charge past ±4 was tried, nor past ±2 in a cell that differs from the clean one only by an O atom or an added H. r²SCAN relaxed the likeliest forms, and some that were built by rule, with the charge +3, +2, +1, 0, −1, −2, −3 or −4. In each charge that it held, it also relaxed any new form among the lowest two that another learned potential found from those forms and 32 or more distortions. That search had two rounds, whose starts and forms are counted together, repeats included. The second had more and other distortions, and handed up to twice as many forms to r²SCAN. HSE06 relaxed the lowest of them and further starts, with the charge +3, +2, +1, 0, −1 or −2. Each charge's lowest state was then solved again, in every functional, with a free spin and a search for lower electronic states. A charge counts only if it stays at the defect. Its periodic images are removed by this study's own solution of Komsa and Pasquarello's model, with a Gaussian charge and a fitted dipole between layers of calculated permittivity, lined up at the far atoms. As a check, HSE06 relaxed each state again in a cell of twice the area, without that search. A layer's band edges are calculated apart, in the same functional on a k-mesh, and lined up by the potential at its inner atoms. They are the bulk material's, and lack a thin layer's confinement, though a monolayer's are those of the lone sheet. A crystal's have r²SCAN's shift from spin–orbit coupling, which nothing else has, and a glass's lie in the tails of its bands. No energy has vibrations or temperature.", "known_errors": "Against 10 measured levels of dangling bonds at Si and SiC under SiO₂, HSE06 was 0.58 eV off on average (28% of the gap). That failed our check, as it did no better between like cases than predicting no change. On Si its +1/0 levels were on average 0.31 eV too low (28%), and its 0/−1 levels 0.13 eV too high (12%). On SiC those of a C adatom over a second-layer C, which may not be the measured centre, were 2.01 eV too high (62%). Against 46 measured levels of main-group defects in bulk crystals, placed in the middle of such stacks' channels, HSE06 gave a value for 43, and was 0.13 eV off on average (7% of the gap). That missed our marks, but beat predicting no change between like cases. Against 24 measured levels of transition metals placed likewise, HSE06 was 0.18 eV off on average (13% of the gap). That passed our check. Against 9 measured levels in insulators, which are less surely assigned, HSE06 gave a value for 7, and was 0.54 eV off on average (8% of the insulator's calculated gap), mostly too low. That missed our marks, but beat predicting no change between like cases. Against 36 measured valence offsets at insulators, HSE06 was 0.73 eV off on average (36% of their size), mostly too low. That missed our marks, but beat predicting no change between like cases. HSE06's isotropic hyperfine couplings were a median of 22% from 9 measured ones. That missed our marks, but beat predicting no change between like cases. This stack's HSE06 barrier for holes from Si into amorphous SiO₂, as a mean over its interfaces, is 0.60 eV (13%) under the median of 4 laboratories' measurements. This stack's HSE06 barrier for electrons from the valence edge of Si into amorphous SiO₂, as a mean over its interfaces, is 0.63 eV (15%) under the median of 2 laboratories' measurements. A 4×4 k-mesh moved r²SCAN's formation energies of seven defects by up to 0.03 eV (about 1%) in a stack on Si that is 12 Å wide, and a Si vacancy's by 0.18 eV (about 5%) in one of 11 Å. The search for forms had one round unless the method says two, and it can miss a lower one, above all in a glass. After one round, a harder search put some charge over 0.1 eV lower in r²SCAN in 18 of 70 random defects, by 0.55 eV on average (19% of those formation energies) and up to 1.3. After two, a third round did so in 8 of 50 others, by 0.47 eV on average (23% of those formation energies) and up to 1.0. A state with fewer than two unpaired electrons had our DFT code's light search for lower electronic states, and its standard one lowered none of 180 such states. In 139 defects, VASP's r²SCAN levels on the same structures differed by 0.02 eV on average (0.8% of the first layer's HSE06 gap).", "notes": ["In r²SCAN charge +2 lies 0.14 eV lower, by its relaxation alone, once the defect has moved to a site nearby, which isn't counted here.", "In r²SCAN charge +1 lies 0.12 eV lower, by its relaxation alone, once the defect has moved to a site nearby, which isn't counted here.", "In r²SCAN charge 0 lies 0.11 eV lower, by its relaxation alone, once the defect has moved to a site nearby, which isn't counted here.", "In HSE06's charge −1 a neighbouring Si has moved into the vacant site and left its own, which makes another defect. So a level between such a charge and another joins two different defects.", "At a level outside the gap of Si, one of the two charges would in time give its carrier to those bands. It stays at the defect here, since this thin cell's gap is wider or its own atoms hold it.", "In r²SCAN charge 0 has another spin than in HSE06."], "conventions": "Edges, levels and orbitals count from each functional's own valence edge of Si, where that layer comes nearest to the defect. A formation energy has the Fermi level there, and exchanges atoms with Si. A solid element has its r²SCAN structure, a dense k-mesh, and no spin unless it's Cr, Mn, Fe, Co or Ni. Atoms keep their numbers in the clean stack. The near atoms' places count from the defect's centre, with z across the layers. Each is at its periodic image nearest that, so a bond may cross the cell's edge. An IAO charge is an atom's charge in our DFT code's intrinsic atomic orbitals. A distortion includes any shift of whole layers against each other, which so small a cell can exaggerate.", "the_site_in_the_clean_stack_in_HSE06": {"atoms": [{"atom": "Si52", "bonds_angstrom": ["Si 2.355", "Si 2.355", "Si 2.358", "Si 2.369"], "bond_angles_degrees": [108.7, 109.2, 109.2, 109.7, 110.0, 110.0], "iao_charge": 0.0}], "distances_between_its_neighbours_angstrom": [3.84, 3.84, 3.84, 3.86, 3.86, 3.87]}, "band_edges_eV": {"HSE06": {"Si": {"valence": 0.0, "conduction": 1.13}, "amorphous SiO₂": {"valence": -3.98, "conduction": 3.49}, "amorphous Hf₀.₅Zr₀.₅O₂": {"valence": -3.12, "conduction": 2.19}}, "HISS": {"Si": {"valence": 0.0, "conduction": 1.41}, "amorphous SiO₂": {"valence": -4.47, "conduction": 4.07}, "amorphous Hf₀.₅Zr₀.₅O₂": {"valence": -3.55, "conduction": 2.55}}, "TASK": {"Si": {"valence": 0.0, "conduction": 1.0}, "amorphous SiO₂": {"valence": -3.76, "conduction": 4.74}, "amorphous Hf₀.₅Zr₀.₅O₂": {"valence": -2.85, "conduction": 2.14}}, "r²SCAN": {"Si": {"valence": 0.0, "conduction": 0.76}, "amorphous SiO₂": {"valence": -3.38, "conduction": 2.98}, "amorphous Hf₀.₅Zr₀.₅O₂": {"valence": -2.63, "conduction": 1.59}}, "G₀W₀ from HSE06, in the bulk crystal, on HSE06's scale, with no like correction to the defect's levels": {"known_error": "G₀W₀'s edges aren't shown to be better than the hybrids'. It has no vertex terms or vibrations, its gap of Si is 1.41 eV, or 26% over the 1.12 measured at room temperature, and a start from r²SCAN made seven crystals' gaps 6 to 15% narrower.", "Si": {"valence": -0.55, "conduction": 0.86}}}, "lowest held charges as the Fermi level rises through the gap of Si": {"HSE06": ["+1", "0", "−1", "−2"], "HISS": ["+1", "0", "−1", "−2"], "TASK": ["+1", "0", "−1", "−2"], "r²SCAN": ["+1", "0", "−1", "−2"]}, "charge_transition_levels": [{"charges": "+2/+1", "eV": {"HSE06": -0.11, "HISS": -0.02, "TASK": -0.41, "r²SCAN": -0.29}, "against Si": {"under the valence edge": ["HSE06", "HISS", "TASK", "r²SCAN"]}, "in_HSE06": {"both_charges_can_be_the_lowest": true, "from the edges of Si, eV": {"over_valence": -0.11, "under_conduction": 1.24}, "from the edges of amorphous SiO₂, eV": {"over_valence": 3.87, "under_conduction": 3.61}, "from the edges of amorphous Hf₀.₅Zr₀.₅O₂, eV": {"over_valence": 3.0, "under_conduction": 2.3}, "at the fixed atoms of charge +2": {"relaxation_energy_eV": 0.15}, "at the fixed atoms of charge +1": {"vertical_level_eV": -0.29, "relaxation_energy_eV": 0.18}, "eV in a cell of twice the area": -0.05}}, {"charges": "+1/0", "eV": {"HSE06": 0.24, "HISS": 0.56, "TASK": 0.02, "r²SCAN": 0.09}, "against Si": {"in the gap": ["HSE06", "HISS", "TASK", "r²SCAN"]}, "in_HSE06": {"both_charges_can_be_the_lowest": true, "from the edges of Si, eV": {"over_valence": 0.24, "under_conduction": 0.88}, "from the edges of amorphous SiO₂, eV": {"over_valence": 4.22, "under_conduction": 3.25}, "from the edges of amorphous Hf₀.₅Zr₀.₅O₂, eV": {"over_valence": 3.36, "under_conduction": 1.95}, "at the fixed atoms of charge +1": {"vertical_level_eV": 0.43, "relaxation_energy_eV": 0.19}, "eV in a cell of twice the area": 0.11}}, {"charges": "0/−1", "eV": {"HSE06": 0.52, "HISS": 0.69, "TASK": 0.39, "r²SCAN": 0.36}, "against Si": {"in the gap": ["HSE06", "HISS", "TASK", "r²SCAN"]}, "in_HSE06": {"both_charges_can_be_the_lowest": true, "note": "The two charges differ in their bonds, so the distortion and any relaxation energy include that rebonding, which may have a barrier.", "from the edges of Si, eV": {"over_valence": 0.52, "under_conduction": 0.61}, "from the edges of amorphous SiO₂, eV": {"over_valence": 4.5, "under_conduction": 2.97}, "from the edges of amorphous Hf₀.₅Zr₀.₅O₂, eV": {"over_valence": 3.64, "under_conduction": 1.67}, "at the fixed atoms of charge 0": {"vertical_level_eV": 0.98, "relaxation_energy_eV": 0.46}, "at the fixed atoms of charge −1": {"vertical_level_eV": 0.34, "relaxation_energy_eV": 0.18}, "eV in a cell of twice the area": 0.59}}, {"charges": "−1/−2", "eV": {"HSE06": 0.94, "HISS": 1.34, "TASK": 0.84, "r²SCAN": 0.57}, "against Si": {"in the gap": ["HSE06", "HISS", "TASK", "r²SCAN"]}, "in_HSE06": {"both_charges_can_be_the_lowest": true, "note": "The two charges differ in their bonds, so the distortion and any relaxation energy include that rebonding, which may have a barrier.", "from the edges of Si, eV": {"over_valence": 0.94, "under_conduction": 0.18}, "from the edges of amorphous SiO₂, eV": {"over_valence": 4.92, "under_conduction": 2.55}, "from the edges of amorphous Hf₀.₅Zr₀.₅O₂, eV": {"over_valence": 4.06, "under_conduction": 1.25}, "at the fixed atoms of charge −2": {"vertical_level_eV": 0.68, "relaxation_energy_eV": 0.27}, "eV in a cell of twice the area": 1.02}}], "U = E(q+1) + E(q−1) − 2E(q), in eV, by q": {"+1": {"HSE06": 0.36, "HISS": 0.58, "TASK": 0.43, "r²SCAN": 0.39}, "0": {"HSE06": 0.28, "HISS": 0.13, "TASK": 0.37, "r²SCAN": 0.26}, "−1": {"HSE06": 0.42, "HISS": 0.65, "TASK": 0.44, "r²SCAN": 0.22}}, "charge_states": [{"charge": "+2", "formation_energy_eV": {"HSE06": 4.08, "HISS": 4.24, "r²SCAN": 4.16}, "in_HSE06": {"net_spin_moment_mu_B": 0, "atoms": [{"atom": "Si44", "bonds_angstrom": {"Si49": 2.336, "Si35": 2.355, "Si34": 2.357}, "bond_angles_degrees": [108.5, 108.6, 110.9], "iao_charge": 0.03, "iao_charge_in_the_clean_stack": 0.0}, {"atom": "Si60", "bonds_angstrom": {"Si67": 2.345, "Si51": 2.357, "Si68": 2.367}, "bond_angles_degrees": [110.0, 110.1, 110.6], "iao_charge": 0.01, "iao_charge_in_the_clean_stack": 0.0}, {"atom": "Si63", "bonds_angstrom": {"Si66": 2.342, "Si71": 2.343, "Si53": 2.347}, "bond_angles_degrees": [108.8, 110.5, 112.6], "iao_charge": 0.02, "iao_charge_in_the_clean_stack": 0.0}, {"atom": "Si47", "bonds_angstrom": {"Si55": 2.324, "Si39": 2.328, "Si36": 2.332}, "bond_angles_degrees": [114.7, 116.9, 117.2], "iao_charge": 0.18, "iao_charge_in_the_clean_stack": 0.0}], "distances_across_the_defect_angstrom": {"Si44–Si60": 3.71, "Si44–Si63": 3.79, "Si60–Si63": 3.85, "Si60–Si47": 4.12, "Si44–Si47": 4.13, "Si63–Si47": 4.2}, "largest_move_of_a_host_atom_angstrom": {"within 5 Å": 0.34, "beyond": 0.08}, "localised_orbitals": [{"eV": 0.09, "spin": "both", "filling": 0.0, "share_on_the_near_atoms": 0.64, "largest_shares": {"Si47": 0.3, "Si44": 0.14}}, {"eV": 0.3, "spin": "both", "filling": 0.0, "share_on_the_near_atoms": 0.67, "largest_shares": {"Si44": 0.17, "Si63": 0.13, "Si47": 0.11, "Si60": 0.07}}, {"eV": 0.45, "spin": "both", "filling": 0.0, "share_on_the_near_atoms": 0.65, "largest_shares": {"Si60": 0.24, "Si63": 0.18, "Si51": 0.04, "Si53": 0.04}}], "included_correction_for_periodic_images_eV": -0.32, "near_atoms_angstrom": {"Si44": [-1.38, -1.31, -1.28], "Si60": [-1.38, 1.32, 1.34], "Si63": [1.32, -1.42, 1.38], "Si47": [1.55, 1.58, -1.55], "Si68": [0.06, 2.65, 2.66], "Si34": [-0.02, -2.68, -2.64], "Si71": [2.63, 0.01, 2.7], "Si35": [-2.69, 0.07, -2.67], "Si53": [2.68, -2.72, -0.03], "Si51": [-2.72, 2.7, -0.03], "Si49": [-2.74, -2.69, 0.04], "Si67": [-2.72, -0.03, 2.71], "Si55": [2.74, 2.76, 0.05], "Si66": [-0.02, -2.72, 2.78], "Si39": [2.79, -0.01, -2.72], "Si36": [-0.06, 2.76, -2.76], "Si31": [1.34, -1.34, -3.97]}}, "change of HSE06's formation energy in a cell of twice the area, eV": 0.06}, {"charge": "+1", "formation_energy_eV": {"HSE06": 3.97, "HISS": 4.22, "r²SCAN": 3.87}, "in_HSE06": {"net_spin_moment_mu_B": 1, "atoms": [{"atom": "Si44", "bonds_angstrom": {"Si49": 2.329, "Si35": 2.379, "Si34": 2.382}, "bond_angles_degrees": [104.9, 106.7, 109.1], "iao_charge": -0.01, "iao_charge_in_the_clean_stack": 0.0}, {"atom": "Si60", "bonds_angstrom": {"Si67": 2.349, "Si51": 2.366, "Si68": 2.382}, "bond_angles_degrees": [108.3, 109.1, 110.2], "iao_charge": 0.03, "iao_charge_in_the_clean_stack": 0.0}, {"atom": "Si63", "bonds_angstrom": {"Si66": 2.343, "Si71": 2.352, "Si53": 2.353}, "bond_angles_degrees": [108.4, 109.4, 112.5], "iao_charge": 0.05, "iao_charge_in_the_clean_stack": 0.0}, {"atom": "Si47", "bonds_angstrom": {"Si55": 2.325, "Si39": 2.345, "Si36": 2.352}, "bond_angles_degrees": [109.6, 110.8, 111.8], "iao_charge": -0.05, "iao_charge_in_the_clean_stack": 0.0}], "distances_across_the_defect_angstrom": {"Si44–Si60": 3.54, "Si44–Si63": 3.64, "Si60–Si63": 3.78, "Si60–Si47": 3.86, "Si44–Si47": 3.87, "Si63–Si47": 3.95}, "largest_move_of_a_host_atom_angstrom": {"within 5 Å": 0.21, "beyond": 0.11}, "hirshfeld_spins": {"Si47": 0.47, "Si44": 0.14}, "hyperfine_couplings_MHz": [{"atom": "Si47", "isotope": "Si-29", "isotropic": -296.9, "principal_values": [-412.7, -239.4, -238.7]}, {"atom": "Si44", "isotope": "Si-29", "isotropic": -127.4, "principal_values": [-157.3, -113.6, -111.4]}, {"atom": "Si46", "isotope": "Si-29", "isotropic": -43.4, "principal_values": [-51.6, -40.0, -38.5]}, {"atom": "Si60", "isotope": "Si-29", "isotropic": 15.3, "principal_values": [10.1, 10.5, 25.4]}], "localised_orbitals": [{"eV": -0.31, "spin": "up", "filling": 1.0, "share_on_the_near_atoms": 0.52, "largest_shares": {"Si47": 0.24, "Si44": 0.08}}, {"eV": 0.46, "spin": "up", "filling": 0.0, "share_on_the_near_atoms": 0.67, "largest_shares": {"Si44": 0.2, "Si63": 0.16, "Si60": 0.08, "Si35": 0.04}}, {"eV": 0.54, "spin": "down", "filling": 0.0, "share_on_the_near_atoms": 0.65, "largest_shares": {"Si63": 0.26, "Si44": 0.12, "Si60": 0.06}}, {"eV": 0.59, "spin": "down", "filling": 0.0, "share_on_the_near_atoms": 0.66, "largest_shares": {"Si44": 0.2, "Si60": 0.2, "Si34": 0.04, "Si68": 0.04}}], "included_correction_for_periodic_images_eV": -0.09, "near_atoms_angstrom": {"Si44": [-1.35, -1.27, -1.17], "Si60": [-1.37, 1.27, 1.29], "Si63": [1.29, -1.42, 1.34], "Si47": [1.41, 1.44, -1.38], "Si34": [-0.03, -2.65, -2.6], "Si68": [0.05, 2.63, 2.62], "Si71": [2.62, 0.0, 2.66], "Si35": [-2.66, 0.06, -2.64], "Si53": [2.68, -2.72, -0.05], "Si51": [-2.72, 2.69, -0.05], "Si67": [-2.72, -0.04, 2.7], "Si49": [-2.75, -2.7, 0.03], "Si39": [2.77, 0.04, -2.69], "Si36": [0.0, 2.74, -2.74], "Si55": [2.74, 2.75, 0.0], "Si66": [-0.03, -2.73, 2.77], "Si31": [1.35, -1.32, -3.94]}}, "change of HSE06's formation energy in a cell of twice the area, eV": 0.13}, {"charge": "0", "formation_energy_eV": {"HSE06": 4.21, "HISS": 4.78, "r²SCAN": 3.96}, "in_HSE06": {"net_spin_moment_mu_B": 0, "atoms": [{"atom": "Si44", "bonds_angstrom": {"Si49": 2.334, "Si34": 2.358, "Si35": 2.483}, "bond_angles_degrees": [99.9, 100.4, 106.8], "iao_charge": -0.04, "iao_charge_in_the_clean_stack": 0.0}, {"atom": "Si60", "bonds_angstrom": {"Si68": 2.359, "Si51": 2.369, "Si67": 2.492}, "bond_angles_degrees": [99.5, 101.4, 109.4], "iao_charge": 0.02, "iao_charge_in_the_clean_stack": 0.0}, {"atom": "Si63", "bonds_angstrom": {"Si66": 2.358, "Si53": 2.367, "Si71": 2.476}, "bond_angles_degrees": [99.2, 100.1, 108.6], "iao_charge": 0.01, "iao_charge_in_the_clean_stack": 0.0}, {"atom": "Si47", "bonds_angstrom": {"Si55": 2.345, "Si36": 2.369, "Si39": 2.483}, "bond_angles_degrees": [99.2, 101.0, 109.0], "iao_charge": -0.06, "iao_charge_in_the_clean_stack": 0.0}], "distances_across_the_defect_angstrom": {"Si44–Si63": 2.97, "Si60–Si47": 3.0, "Si44–Si60": 3.5, "Si60–Si63": 3.52, "Si63–Si47": 3.57, "Si44–Si47": 3.6}, "largest_move_of_a_host_atom_angstrom": {"within 5 Å": 0.47, "beyond": 0.21}, "localised_orbitals": [{"eV": 0.97, "spin": "both", "filling": 0.0, "share_on_the_near_atoms": 0.65, "largest_shares": {"Si60": 0.17, "Si47": 0.15, "Si39": 0.06, "Si44": 0.05}}, {"eV": 1.02, "spin": "both", "filling": 0.0, "share_on_the_near_atoms": 0.65, "largest_shares": {"Si63": 0.18, "Si44": 0.15, "Si35": 0.06, "Si60": 0.05}}], "included_correction_for_periodic_images_eV": 0.0, "near_atoms_angstrom": {"Si60": [-1.06, 1.41, 1.05], "Si63": [1.01, -1.44, 1.06], "Si44": [-1.11, -1.42, -1.01], "Si47": [1.08, 1.44, -1.06], "Si71": [2.47, -0.06, 2.5], "Si35": [-2.54, -0.03, -2.5], "Si67": [-2.54, 0.03, 2.51], "Si39": [2.56, 0.06, -2.49], "Si68": [0.07, 2.73, 2.64], "Si34": [-0.05, -2.77, -2.62], "Si53": [2.64, -2.76, -0.04], "Si51": [-2.7, 2.73, -0.04], "Si36": [-0.03, 2.75, -2.69], "Si55": [2.7, 2.75, 0.01], "Si66": [-0.03, -2.76, 2.72], "Si49": [-2.74, -2.75, 0.01], "Si31": [1.32, -1.35, -3.88]}}, "change of HSE06's formation energy in a cell of twice the area, eV": 0.0, "higher_forms_without_the_electronic_search": {"HSE06": [{"eV_higher": 0.02, "net_spin_moment_mu_B": 2}], "r²SCAN": [{"eV_higher": 0.08, "net_spin_moment_mu_B": 0}, {"eV_higher": 0.22, "net_spin_moment_mu_B": 0}, {"eV_higher": 0.25, "net_spin_moment_mu_B": 0}]}}, {"charge": "−1", "formation_energy_eV": {"HSE06": 4.73, "HISS": 5.47, "r²SCAN": 4.32}, "in_HSE06": {"net_spin_moment_mu_B": 1, "atoms": [{"atom": "Si44", "bonds_angstrom": {"Si49": 2.347, "Si35": 2.361, "Si34": 2.409, "Si60": 2.532}, "bond_angles_degrees": [101.2, 103.1, 108.1, 109.3, 112.3, 121.6], "iao_charge": -0.04, "iao_charge_in_the_clean_stack": 0.0}, {"atom": "Si60", "bonds_angstrom": {"Si63": 2.417, "Si47": 2.501, "Si44": 2.532}, "bond_angles_degrees": [92.6, 96.1, 98.3], "iao_charge": 0.06, "iao_charge_in_the_clean_stack": 0.0}, {"atom": "Si63", "bonds_angstrom": {"Si71": 2.334, "Si66": 2.349, "Si53": 2.386, "Si60": 2.417}, "bond_angles_degrees": [104.3, 105.9, 105.9, 107.6, 109.5, 123.3], "iao_charge": -0.01, "iao_charge_in_the_clean_stack": 0.0}, {"atom": "Si47", "bonds_angstrom": {"Si55": 2.352, "Si36": 2.377, "Si39": 2.404, "Si60": 2.501}, "bond_angles_degrees": [103.0, 104.7, 105.9, 109.2, 110.7, 122.6], "iao_charge": -0.04, "iao_charge_in_the_clean_stack": 0.0}, {"atom": "Si51", "bonds_angstrom": {"Si43": 2.324, "Si57": 2.336, "Si42": 2.353}, "bond_angles_degrees": [108.2, 109.3, 113.1], "iao_charge": -0.05, "iao_charge_in_the_clean_stack": 0.0}, {"atom": "Si67", "bonds_angstrom": {"Si59": 2.345, "Si76": 2.383, "Si75": 2.421}, "bond_angles_degrees": [99.4, 99.8, 106.8], "iao_charge": -0.15, "iao_charge_in_the_clean_stack": 0.01}, {"atom": "Si68", "bonds_angstrom": {"Si61": 2.335, "Si79": 2.398, "Si74": 2.421}, "bond_angles_degrees": [96.3, 102.1, 108.6], "iao_charge": -0.08, "iao_charge_in_the_clean_stack": 0.0}], "distances_across_the_defect_angstrom": {"Si60–Si63": 2.42, "Si60–Si47": 2.5, "Si44–Si60": 2.53, "Si44–Si47": 3.64, "Si44–Si63": 3.68, "Si63–Si47": 3.72}, "new_bonds_angstrom": {"Si44–Si60": 2.53, "Si47–Si60": 2.5, "Si60–Si63": 2.42}, "broken_bonds_angstrom": {"Si51–Si60": 3.49, "Si60–Si67": 2.92, "Si60–Si68": 2.76}, "largest_move_of_a_host_atom_angstrom": {"within 5 Å": 1.65, "beyond": 0.33}, "hirshfeld_spins": {"Si51": 0.44}, "hyperfine_couplings_MHz": [{"atom": "Si51", "isotope": "Si-29", "isotropic": -296.7, "principal_values": [-411.3, -239.9, -239.0]}, {"atom": "Si67", "isotope": "Si-29", "isotropic": -85.8, "principal_values": [-94.8, -82.4, -80.3]}, {"atom": "Si33", "isotope": "Si-29", "isotropic": -32.8, "principal_values": [-42.8, -28.3, -27.3]}, {"atom": "Si63", "isotope": "Si-29", "isotropic": -19.0, "principal_values": [-29.1, -14.0, -13.8]}], "localised_orbitals": [{"eV": 0.37, "spin": "up", "filling": 1.0, "share_on_the_near_atoms": 0.46, "largest_shares": {"Si51": 0.19, "Si67": 0.11, "Si76": 0.04, "Si60": 0.03}}, {"eV": 1.33, "spin": "down", "filling": 0.0, "share_on_the_near_atoms": 0.5, "largest_shares": {"Si51": 0.28, "Si67": 0.06}}, {"eV": 1.53, "spin": "up", "filling": 0.0, "share_on_the_near_atoms": 0.58, "largest_shares": {"Si60": 0.16, "Si68": 0.09, "Si67": 0.07, "Si44": 0.06}}, {"eV": 1.57, "spin": "down", "filling": 0.0, "share_on_the_near_atoms": 0.57, "largest_shares": {"Si60": 0.15, "Si68": 0.07, "Si51": 0.07, "Si67": 0.06}}], "included_correction_for_periodic_images_eV": -0.07, "near_atoms_angstrom": {"Si60": [-0.28, 0.38, 0.57], "Si44": [-1.4, -1.14, -1.12], "Si47": [1.21, 1.4, -1.16], "Si63": [1.25, -1.27, 1.43], "Si68": [0.1, 2.43, 2.38], "Si67": [-2.51, 0.02, 2.43], "Si34": [-0.12, -2.6, -2.54], "Si39": [2.64, 0.08, -2.57], "Si53": [2.61, -2.65, 0.04], "Si35": [-2.75, 0.05, -2.64], "Si36": [-0.05, 2.74, -2.67], "Si49": [-2.76, -2.68, 0.01], "Si55": [2.73, 2.76, 0.01], "Si71": [2.74, -0.04, 2.75], "Si51": [-2.8, 2.73, -0.02], "Si66": [0.02, -2.74, 2.79], "Si31": [1.29, -1.31, -3.89], "Si76": [-1.35, -1.3, 4.04], "Si79": [1.4, 1.35, 4.08], "Si42": [-1.39, 4.11, -1.3], "Si61": [1.4, 4.09, 1.38], "Si59": [-4.09, -1.38, 1.42], "Si43": [-4.15, 1.36, -1.32], "Si74": [-1.29, 3.92, 3.68], "Si75": [-3.95, 1.27, 3.91], "Si57": [-4.18, 4.07, 1.31]}}, "change of HSE06's formation energy in a cell of twice the area, eV": 0.07, "higher_forms_without_the_electronic_search": {"HSE06": [{"eV_higher": 0.08, "net_spin_moment_mu_B": 1}], "r²SCAN": [{"eV_higher": 0.07, "net_spin_moment_mu_B": 1}, {"eV_higher": 0.15, "net_spin_moment_mu_B": 1}, {"eV_higher": 0.2, "net_spin_moment_mu_B": 1}, {"eV_higher": 0.21, "net_spin_moment_mu_B": 3}, {"eV_higher": 0.28, "net_spin_moment_mu_B": 1}, {"eV_higher": 0.46, "net_spin_moment_mu_B": 1, "new_bonds_angstrom": {"Si47–Si60": 2.63}, "broken_bonds_angstrom": {"Si36–Si47": 2.76, "Si39–Si47": 2.73, "Si47–Si55": 2.72}}]}}, {"charge": "−2", "formation_energy_eV": {"HSE06": 5.67, "HISS": 6.81, "r²SCAN": 4.89}, "in_HSE06": {"net_spin_moment_mu_B": 0, "atoms": [{"atom": "Si44", "bonds_angstrom": {"Si49": 2.35, "Si35": 2.357, "Si34": 2.413, "Si60": 2.613}, "bond_angles_degrees": [99.1, 102.5, 107.1, 107.6, 107.9, 131.0], "iao_charge": -0.1, "iao_charge_in_the_clean_stack": 0.0}, {"atom": "Si60", "bonds_angstrom": {"Si44": 2.613, "Si68": 2.635, "Si67": 2.636}, "bond_angles_degrees": [84.6, 95.9, 178.6], "iao_charge": 0.12, "iao_charge_in_the_clean_stack": 0.0}, {"atom": "Si63", "bonds_angstrom": {"Si71": 2.344, "Si66": 2.351, "Si53": 2.439}, "bond_angles_degrees": [101.0, 101.1, 106.9], "iao_charge": -0.09, "iao_charge_in_the_clean_stack": 0.0}, {"atom": "Si47", "bonds_angstrom": {"Si55": 2.362, "Si36": 2.376, "Si39": 2.42}, "bond_angles_degrees": [99.7, 103.0, 108.0], "iao_charge": -0.11, "iao_charge_in_the_clean_stack": 0.0}, {"atom": "Si51", "bonds_angstrom": {"Si43": 2.346, "Si42": 2.36, "Si57": 2.433}, "bond_angles_degrees": [98.7, 100.7, 109.7], "iao_charge": -0.12, "iao_charge_in_the_clean_stack": 0.0}], "distances_across_the_defect_angstrom": {"Si44–Si60": 2.61, "Si60–Si63": 2.64, "Si60–Si47": 2.65, "Si44–Si47": 3.55, "Si44–Si63": 3.57, "Si63–Si47": 3.59}, "new_bonds_angstrom": {"Si44–Si60": 2.61}, "broken_bonds_angstrom": {"Si51–Si60": 2.73}, "largest_move_of_a_host_atom_angstrom": {"within 5 Å": 1.21, "beyond": 0.28}, "localised_orbitals": [{"eV": 0.5, "spin": "both", "filling": 1.0, "share_on_the_near_atoms": 0.6, "largest_shares": {"Si44": 0.11, "Si47": 0.11, "Si68": 0.1, "Si67": 0.1}}, {"eV": 0.72, "spin": "both", "filling": 1.0, "share_on_the_near_atoms": 0.57, "largest_shares": {"Si51": 0.14, "Si63": 0.11, "Si60": 0.06, "Si67": 0.05}}], "included_correction_for_periodic_images_eV": -0.28, "near_atoms_angstrom": {"Si60": [-0.66, 0.65, 0.69], "Si44": [-1.42, -1.09, -1.11], "Si47": [1.11, 1.39, -1.13], "Si63": [1.13, -1.17, 1.39], "Si68": [0.08, 2.45, 2.46], "Si67": [-2.47, -0.02, 2.49], "Si51": [-2.53, 2.51, -0.02], "Si34": [-0.14, -2.57, -2.52], "Si39": [2.6, 0.1, -2.53], "Si53": [2.58, -2.62, 0.07], "Si71": [2.7, -0.05, 2.72], "Si55": [2.7, 2.74, 0.0], "Si49": [-2.76, -2.68, -0.01], "Si35": [-2.78, 0.04, -2.67], "Si36": [-0.04, 2.77, -2.69], "Si66": [0.05, -2.73, 2.77], "Si31": [1.28, -1.3, -3.87], "Si42": [-1.4, 4.11, -1.33], "Si43": [-4.12, 1.39, -1.33], "Si57": [-4.03, 3.94, 1.25]}}, "change of HSE06's formation energy in a cell of twice the area, eV": 0.15, "higher_forms_without_the_electronic_search": {"HSE06": [{"eV_higher": 0.08, "net_spin_moment_mu_B": 0, "broken_bonds_angstrom": {"Si53–Si63": 2.7, "Si63–Si66": 2.67}}], "r²SCAN": [{"eV_higher": 0.13, "net_spin_moment_mu_B": 0, "broken_bonds_angstrom": {"Si53–Si63": 2.71, "Si63–Si66": 2.68}}, {"eV_higher": 0.2, "net_spin_moment_mu_B": 0, "new_bonds_angstrom": {"Si44–Si60": 2.64}}, {"eV_higher": 0.38, "net_spin_moment_mu_B": 0, "new_bonds_angstrom": {"Si47–Si60": 2.62}, "broken_bonds_angstrom": {"Si36–Si47": 2.68, "Si47–Si55": 2.7}}]}}], "charges_tried_and_not_held": {"HSE06": {"+3": "a hole lay in the stack's own filled states, wholly or in part"}, "r²SCAN": {"+3": "a hole lay in the stack's own filled states, wholly or in part", "−3": "the charge or a change of bonds went elsewhere in the stack", "−4": "the charge or a change of bonds went elsewhere in the stack"}}, "agreement_of_the_functionals": {"formation_energies_of_one_sign": "5 of 5"}, "run_times": ["r²SCAN relaxation in our DFT code, 41 runs (288 to 289 atoms): 153 to 2,232 s each on 16 vCPUs (AMD EPYC, Intel Xeon).", "search of the defect's forms with the learned potential PET-MAD, 2 runs (288 atoms): 330 to 568 s each on 16 vCPUs (AMD EPYC, Intel Xeon).", "r²SCAN single point with a search for lower states in our DFT code (289 atoms): 189 s on 32 vCPUs (AMD EPYC).", "r²SCAN rough single points on the proposed forms in our DFT code, 8 runs (288 atoms): 105 to 888 s each on 16 vCPUs (AMD EPYC, Intel Xeon).", "relaxations with a learned potential, and not DFT, 10 runs (288 atoms): 6 to 16 s each on one shared H100.", "r²SCAN relaxation in our DFT code, 37 runs (288 to 289 atoms): 13 to 50 s each on one H100.", "r²SCAN single point with a search for lower states in our DFT code, 5 runs (288 atoms): 18 to 89 s each on one H100.", "HSE06 relaxation in our DFT code (289 atoms): 484 s on 32 vCPUs (AMD EPYC).", "HSE06 single point with a search for lower states in our DFT code (289 atoms): 1,316 s on 32 vCPUs (AMD EPYC).", "HSE06 relaxation in our DFT code, 16 runs (288 to 577 atoms): 21 to 259 s each on one H100.", "HSE06 single point with a search for lower states in our DFT code, 12 runs (288 atoms): 63 to 283 s each on one H100.", "HISS single point with a search for lower states in our DFT code, 5 runs (288 atoms): 84 to 111 s each on one H100.", "HISS single point with a search for lower states in our DFT code (289 atoms): 1,552 s on 32 vCPUs (AMD EPYC).", "TASK single point with a search for lower states in our DFT code, 5 runs (288 atoms): 19 to 34 s each on one H100.", "TASK single point with a search for lower states in our DFT code (289 atoms): 173 s on 32 vCPUs (AMD EPYC).", "HSE06 relaxation in our DFT code (578 atoms): 70 s on one H200."]}